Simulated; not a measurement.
{"formula": "Sr2CoRhO5", "space_group": "Cmc2_1", "property": "magnetic ordering temperature, exchange couplings and magnons", "method": {"name": "r²SCAN linear response, with a classical Monte Carlo", "program": "The DFT code and UppASD 6.0.2"}, "notes": ["The spins are turned slightly, with all the electrons free to relax, and the energy is mapped on E = −Σ J e·e over pairs of unit vectors, so a positive J favours parallel spins.", "The magnons are from linear spin-wave theory without anisotropy.", "The response leaves out the U with which the crystal was relaxed.", "The Curie–Weiss temperature is much rougher than an ordering temperature, and can have the wrong sign where couplings compete.", "A coupling's neighbours are the number of such pairs that an atom of its first site has, on average.", "With the same couplings, quantum spins S would have mean-field and Curie–Weiss temperatures (S + 1)/S times as large as these classical ones.", "An element's sites are numbered as they come in the structure.", "The remaining notes are on the crystal's structure and ground state.", "In our tests on oxides, the gap in r²SCAN with a U missed measured ones by 0.5 eV on average, and was about as often too wide as too narrow.", "r²SCAN+U can choose the wrong magnetic order, or give one to a crystal that really has none."], "caution": "Some of these results are doubtful; see the notes after them.", "structure": {"cell": {"a": 3.314, "b": 13.695, "c": 10.189}, "sites": [["Sr", "4a", 0, 0.1104, 0], ["Sr", "4a", 0, 0.1426, 0.3706], ["Co", "4a", 0, 0.4617, 0.2268], ["Rh", "4a", 0, 0.2086, 0.6589], ["O", "4a", 0, 0.0587, 0.6384], ["O", "4a", 0, 0.2847, 0.0341], ["O", "4a", 0, 0.3158, 0.2834], ["O", "4a", 0, 0.3626, 0.6783], ["O", "4a", 0, 0.5027, 0.3919]], "relaxed_in": "r²SCAN+U (U = 2.3 eV on Co)", "starting_structure": "a calculated one from the Alexandria database"}, "values": {"neel_temperature_K": 85, "mean_field_temperature_K": 352, "curie_weiss_temperature_K": -297, "model_keeps_the_order": true, "magnon_bandwidth_meV": 50, "fastest_magnon_speed_km_per_s": 24, "slowest_magnon_speed_km_per_s": 0.82, "mean_spins_with_what_they_induce_μB": {"Co": 3.85}, "chief_couplings": [{"pair": "Co–Co", "distance_Å": 3.31, "neighbours": 2, "spins": "opposed", "J_meV": -40.4}, {"pair": "Co–Co", "distance_Å": 5.2, "neighbours": 2, "spins": "parallel", "J_meV": 1.4}, {"pair": "Co–Co", "distance_Å": 6.17, "neighbours": 4, "spins": "opposed", "J_meV": -1.0}, {"pair": "Co–Co", "distance_Å": 6.63, "neighbours": 2, "spins": "parallel", "J_meV": 1.4}, {"pair": "Co–Co", "distance_Å": 7.05, "neighbours": 4, "spins": "half opposed", "J_meV": 0.6}]}, "ground_state": {"method": "r²SCAN+U", "program": "dft", "energy_above_hull_meV_per_atom": 59, "magnetic_order": "antiferromagnetic"}, "notes_on_the_results": {"notes": ["In this calculation it is an insulator. The moments on O3 (0.16 μB) and O5 (0.37 μB) count as induced, and not as spins. Induced moments are by Hirshfeld's partitioning.", "All of one atom's couplings add up to: Co +91.0 meV. In such a sum each counts as positive where it favours this order. The model fades them out between 7 and 14 Å, and each sum is of the faded ones, though the chief couplings are given whole. In the model, parallel spins lie 84 meV per spin above this order, with the structure held.", "This order isn't quite stable in the model, but cooling it in UppASD finds nothing that is lower by a thousandth of its energy.", "In one direction its order has next to no stiffness, since its layers or chains are hardly coupled or since couplings cancel, and a lone layer or chain of such spins never quite orders. So the Monte Carlo's figure is only an estimate: the temperature at which the order spreads across the finite sample that was simulated, or across one of its layers. Whether and where the real crystal orders would depend on its anisotropy and on quantum fluctuations, which are left out.", "The response is on a k-mesh of 60 points, with a smearing of 0.05 eV."]}, "run_times": {"this_property": ["r²SCAN single point (36 atoms, 32 k-points, spin-polarised, light settings): 45 s on 16 vCPUs (AMD EPYC).", "r²SCAN single point with exchange couplings (36 atoms, 60 k-points, spin-polarised): 19 min on 16 vCPUs (Intel Xeon).", "UppASD, classical Heisenberg Monte Carlo temperature scan with the model's ground state and spin waves (4 spins and 192 couplings per cell, supercells of some thousands of spins): 2.2 min on 2 vCPUs (AMD EPYC).", "UppASD, classical Heisenberg Monte Carlo temperature scan with the model's ground state and spin waves, repeated with runs 16 times as long (4 spins and 192 couplings per cell, supercells of some thousands of spins): 13 min on 4 vCPUs (AMD EPYC).", "Together these used 6.3 vCPU-hours."]}}